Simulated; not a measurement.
{"formula": "TiTa4B6", "space_group": "Cmmm", "property": "optical response and colour of a metal", "method": {"name": "r²SCAN", "program": "dft", "known_error": "In our tests on 21 metals, its reflectance near 633 nm missed the measured one by 4 percentage points in the median, but by 19 to 28 in copper, TiN and AuAl₂, and in an earlier test by 38 in VN."}, "notes": ["The spectrum is that of independent particles, without local fields or spin–orbit coupling. The free electrons' damping isn't calculated, but taken as 0.1 eV. The transitions between bands are smeared by 0.1 eV, and their lifetimes, which would smooth peaks and dips, are left out.", "A reflectance is a flat surface's at normal incidence, and the colour is that of its mirror reflection in daylight. They and ε are means over polarisations. The film is free-standing and has that mean ε, and the sunlight is AM1.5G. The sphere is far smaller than the wavelength, and a value for a range is a mean over photon energy.", "The lowest plasmon is taken as the first energy at which ε₁ rises through zero with an ε₂ under 2, or under 5 if that zero is sharp. The strongest peak of energy loss can lie far higher. Over 8 eV ε₁ often grazes zero, so the plasmon can be many eV wide, and another zero could have counted. Its energy hasn't been tested against measurement."], "structure": {"cell": {"a": 3.121, "b": 22.604, "c": 3.276}, "sites": [["Ti", "2a", 0, 0, 0], ["Ta", "4i", 0, 0.3866, 0], ["Ta", "4j", 0, 0.1939, 0.5], ["B", "4i", 0, 0.2729, 0], ["B", "4j", 0, 0.0805, 0.5], ["B", "4j", 0, 0.4615, 0.5]], "relaxed_in": "r²SCAN", "starting_structure": "a calculated one from the Open Quantum Materials Database"}, "values": {"unscreened_plasma_energy_of_free_electrons_eV": 4.33, "least_unscreened_plasma_energy_over_polarisations_eV": 4.12, "polarisation_of_plasmon_and_onset": "along a", "lowest_plasmon_eV": 23.52, "interband_onset_eV": null, "reflectance_percent": {"450 nm": 45, "550 nm": 51, "633 nm": 55, "650 nm": 56}, "permittivity_at_633_nm": {"ε1": -0.88, "ε2": 21}, "interband_ε2": {"0.5 eV": 59, "0.75 eV": 46, "1 eV": 36, "1.25 eV": 32, "1.5 eV": 27, "2 eV": 20, "3 eV": 14, "5 eV": 11}, "plasmonic_quality_−ε1/ε2_at_633_nm": 0.04, "colour_CIELAB": {"L*": 77, "a*": 2, "b*": 6, "C*": 6}, "sunlight_absorbed_by_an_opaque_piece_percent": 43, "daylight_through_a_10_nm_film_percent": 26, "width_of_hyperbolic_range_eV": 0.0, "absorption_of_a_small_sphere_in_water_um2_per_um3": {"400 to 700 nm": 14, "700 to 1350 nm": 4.8}, "mean_interband_ε2_from_800_to_2500_nm": 39}, "ground_state": {"method": "r²SCAN", "program": "dft", "energy_above_hull_meV_per_atom": 12, "magnetic_order": "none"}, "notes_on_the_results": {"notes": ["The free electrons' plasma energy is 4.33 eV (4.7 along a, 4.2 along b and 4.1 along c). The plasmon is given for light polarised along a, where the crystal conducts best. That polarisation's ε₁ first rises through zero at 2.34 eV, but with an ε₂ of 14 that is too damped to count as a plasmon. The lowest zero that is sharp, or has little loss, is the plasmon at 23.52 eV.", "For light polarised along a, the ε₂ of the transitions between bands is already over 1 at 0.3 eV, the lowest energy that is looked at, so no onset is given. A clear window, in which it stays under 1 just above the plasmon, is looked for only where the plasmon lies under 5 eV.", "At 633 nm, by axis, ε is −2.0 + 17i along a, −2.7 + 24i along b and 2.1 + 21i along c. Depending on the polarisation, it reflects 54% along a, 59% along b and 53% along c, a contrast of 6 points.", "The absorption of a small sphere of it in water has no strong, clear peak between 0.5 and 5 eV, but rises to 42 μm² per μm³ by 5 eV. The sphere's plasmon needs ε₁ near −3.5 and a small ε₂.", "From 6.04 eV to 7.88 eV, ε₁ is negative for one polarisation and positive for another, and that is the widest of several such stretches. But to count as hyperbolic it has to be larger in size than ε₂ in both, and no such range is 0.05 eV wide. Within that stretch it comes nearest at 6.52 eV, where ε is 0.81 + 8.9i along a, 1.3 + 8.6i along b and −1.8 + 9.7i along c."]}, "run_times": {"this_property": ["r²SCAN single point with independent-particle optics (11 atoms, 630 k-points, 64 empty bands): 41 min on 4 vCPUs (AMD EPYC)."]}}